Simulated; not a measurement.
{"formula": "La3AuGa3Ge2", "space_group": "P-62m", "property": "Mössbauer parameters", "of": {"nucleus": "197Au"}, "method": {"name": "r²SCAN", "program": "dft", "known_error": "Those of linear gold(I) were 11 to 38% too small, and those of square-planar gold(III) up to 1.9 mm/s off, most of all where the measured one is near zero."}, "notes": ["Spin–orbit coupling is left out, which can move the gradients at and beside Au. In our tests it moved some heavy elements' by next to nothing, and Bi's in Bi₂Se₃ by over half.", "The line was fitted to shifts from −1.47 to +2.45 mm/s, so one outside that range may be further off."], "structure": {"cell": {"a": 7.397, "c": 4.418}, "sites": [["La", "3f", 0.4111, 0, 0], ["Au", "1a", 0, 0, 0], ["Ga", "3g", 0.7685, 0, 0.5], ["Ge", "2d", "1/3", "2/3", 0.5]], "relaxed_in": "r²SCAN", "starting_structure": "a guess, made by putting other elements into a known structure and scaling its cell"}, "values": {"sites": {"Au": {"isomer_shift_mm_per_s": null, "quadrupole_splitting_mm_per_s": -0.71, "Vzz_1e21_V_per_m2": -6.68, "asymmetry": 0, "Vzz_axis": "along c"}}}, "ground_state": {"method": "r²SCAN", "program": "dft", "energy_above_hull_meV_per_atom": 147, "magnetic_order": "none"}, "notes_on_the_results": {"notes": ["The parameters are for atoms at rest. Velocities are for the γ ray of 77.3 keV. The splitting has the sign of eQVzz, for the ground level's tabulated quadrupole moment Q of +547 mb (Stone, IAEA, INDC(NDS)-0833, 2021).", "At Au the isomer shift comes out as +3.80 mm/s.", "By Löwdin's projections in the DFT code, Au's d orbitals hold 9.50 electrons, and dxy + dx²−y² − (dxz + dyz)/2 − dz² is +0.02, with z along the axis of Vzz. These counts move charge from anions to cations, so they compare only between sites with like neighbours, and to about 0.03 electron. A positive imbalance makes Vzz more positive, but uneven p orbitals, which aren't counted, often outweigh it.", "The isomer shift is against a source in Pt, from the density at the nucleus by a straight line that is fitted to the measured shifts of 12 sites. It misses those by nearly a fifth of their range, so the shift isn't given as a value."]}, "run_times": {"this_property": ["r²SCAN single point with electric field gradients (9 atoms, 2,299 k-points): 67 s on 4 vCPUs (Intel Xeon).", "r²SCAN single point with electric field gradients on a coarser k-mesh as a check (9 atoms, 1,215 k-points): 64 s on 4 vCPUs (Intel Xeon).", "r²SCAN single point (9 atoms, 539 k-points): 33 s on 4 vCPUs (AMD EPYC).", "Together these used 11 vCPU-minutes."]}}